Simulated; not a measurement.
{"formula": "C2H2N4O3", "space_group": "P2_1/c", "property": "effective masses", "method": {"name": "r²SCAN+rVV10 without spin–orbit coupling or phonons, as the bare bands' conductivity masses, averaged over each edge's carriers at 300 K", "program": "The DFT code and BoltzTraP2 26.3.1"}, "notes": ["A carrier's mass is the harmonic mean over directions.", "The distance to the next band is the least at one k-point, among the states within 0.1 eV of the edge.", "Coordinates of k are in the reciprocal axes of the conventional cell.", "The remaining notes are on the crystal's structure and ground state.", "In a crystal of molecules, the gap in r²SCAN+rVV10 was typically 35 to 45% narrower than by G₀W₀ in our tests."], "values": {"electron_mass_mₑ": 6.8, "electron_masses_by_direction_mₑ": {"along b": 3.3, "at 4° from a": 10, "at 4° from the normal to the ab plane": 27}, "electron_density_of_states_mass_mₑ": 9.3, "effective_density_of_conduction_states_at_300_K_per_cm3": 7.1e+20, "conduction_bottom_at": "near k = (0, 0.43, 0)", "distance_to_the_next_conduction_band_eV": 0.0, "hole_mass_mₑ": 10, "hole_masses_by_direction_mₑ": {"at 3° from the normal to the ab plane": 7.7, "at 3° from a": 8.2, "along b": 24}, "hole_density_of_states_mass_mₑ": 13, "effective_density_of_valence_states_at_300_K_per_cm3": 1.2e+21, "valence_top_at": "near k = (0, 0.25, 0)", "distance_to_the_next_valence_band_eV": 0.0}, "structure": {"cell": {"a": 9.302, "b": 5.327, "c": 8.937, "beta": 102.99}, "sites": [["C", "4e", 0.201, 0.2388, 0.2737], ["C", "4e", 0.2635, 0.5472, 0.1413], ["H", "4e", 0.0431, -0.0239, 0.6786], ["H", "4e", 0.4248, 0.0994, 0.3121], ["O", "4e", 0.134, 0.6256, 0.5195], ["O", "4e", 0.1359, 0.088, 0.3387], ["O", "4e", 0.362, 0.6738, 0.4995], ["N", "4e", 0.1492, 0.0481, 0.6926], ["N", "4e", 0.2527, 0.7347, 0.5465], ["N", "4e", 0.3464, 0.228, 0.2638], ["N", "4e", 0.3848, 0.0816, 0.6818]], "relaxed_in": "r²SCAN+rVV10", "starting_structure": "a measured one from the Crystallography Open Database"}, "ground_state": {"method": "r²SCAN+rVV10", "program": "dft", "energy_above_hull_meV_per_atom": 440, "magnetic_order": "none"}, "notes_on_the_results": {"on_the_method": {"known_error": "We have no test on crystals of molecules or on bands as narrow as its electrons' and holes', whose masses depend strongly on the functional, and whose real carriers often hop as small polarons."}}, "run_times": {"this_property": ["r²SCAN+rVV10 single point with band energies, 6 runs (44 atoms, 24 k-points): from 7 s (bands at 40 k-points) to 20 s (bands at 320 k-points) on 16 vCPUs, summing to 78 s.", "BoltzTraP2, band interpolation and Boltzmann transport (44 atoms, 8 bands, 405 irreducible k-points): 4 s on 4 vCPUs (Intel Xeon).", "Together these used 21 vCPU-minutes."]}}